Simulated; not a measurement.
{"series": "Loss of L from TaCl5L as a neutral molecule, in the gas", "what_changes": "the ligand L", "about": "These values are gathered from the members' own records, and the series may have further members that aren't given here. A pair of members is compared in the methods that have both. The methods disagree on it if two put it in opposite orders, each by more than any stated margin, and it's otherwise too close to tell if one is within that margin. Signs are counted likewise. A percentage is null where the mean size is within the margin. Agreement between methods doesn't show that they're right.", "quantities": [{"quantity": "the reaction's enthalpy at 298 K, in kJ/mol", "methods_and_checks": ["Single points, in Gaussian bases, on PBE0-D3(BJ) structures, with shared vibrational and spin–orbit terms. CCSD(T) is in a triple-zeta basis, with MP2's correction to quadruple zeta. A member may never have been made. The check that follows covers only the members that are marked as within it. On 25 measured binding enthalpies of neutral ligands (mostly CO on transition metals, and amines and ethers on group 13), ωB97M-V is off by a mean of 13 kJ/mol (12%), and misses the marks that were set beforehand."], "members": [{"member": "TaCl5(C2H4) (L = C2H4, ethylene)", "ωB97M-V": 28.1, "PBE0-D3(BJ)": 27.0, "r²SCAN-D4": 23.1, "ωB97M(2)": 29.6, "CCSD(T)": 25.0}, {"member": "TaCl5(CO) (L = CO, carbonyl)", "ωB97M-V": 32.6, "PBE0-D3(BJ)": 41.6, "r²SCAN-D4": 42.2, "ωB97M(2)": 38.6, "CCSD(T)": 33.6}, {"member": "TaCl5(PH3) (L = PH3, phosphine)", "ωB97M-V": 59.6, "PBE0-D3(BJ)": 66.8, "r²SCAN-D4": 58.0, "ωB97M(2)": 64.6, "CCSD(T)": 61.2}, {"member": "TaCl5(PMe3) (L = PMe3, trimethylphosphine)", "ωB97M-V": 132.8, "PBE0-D3(BJ)": 139.2, "r²SCAN-D4": 128.0, "ωB97M(2)": 137.4, "CCSD(T)": 133.1}, {"member": "TaCl5(AsH3) (L = AsH3, arsine)", "ωB97M-V": 45.0, "PBE0-D3(BJ)": 49.9, "r²SCAN-D4": 39.3, "ωB97M(2)": 51.9, "CCSD(T)": 46.4}, {"member": "TaCl5(NH3) (L = NH3, ammine)", "ωB97M-V": 117.2, "PBE0-D3(BJ)": 114.1, "r²SCAN-D4": 111.7, "ωB97M(2)": 118.8, "CCSD(T)": 116.4}, {"member": "TaCl5(NH2Me) (L = NH2Me, methylamine)", "ωB97M-V": 131.0, "PBE0-D3(BJ)": 126.0, "r²SCAN-D4": 123.6, "ωB97M(2)": 134.4, "CCSD(T)": 132.5}, {"member": "TaCl5(NHMe2) (L = NHMe2, dimethylamine)", "ωB97M-V": 129.2, "PBE0-D3(BJ)": 121.3, "r²SCAN-D4": 118.4, "ωB97M(2)": 134.5, "CCSD(T)": 133.3}, {"member": "TaCl5(NMe3) (L = NMe3, trimethylamine)", "ωB97M-V": 102.8, "PBE0-D3(BJ)": 93.0, "r²SCAN-D4": 89.1, "ωB97M(2)": 109.6, "CCSD(T)": 109.3}, {"member": "TaCl5(py) (L = py, pyridine)", "ωB97M-V": 121.9, "PBE0-D3(BJ)": 116.6, "r²SCAN-D4": 113.7, "ωB97M(2)": 128.2, "CCSD(T)": 125.4}, {"member": "TaCl5(NCMe) (L = NCMe, acetonitrile)", "ωB97M-V": 78.1, "PBE0-D3(BJ)": 77.5, "r²SCAN-D4": 77.4, "ωB97M(2)": 82.1, "CCSD(T)": 78.7}, {"member": "TaCl5(OH2) (L = OH2, aqua)", "ωB97M-V": 72.8, "PBE0-D3(BJ)": 66.0, "r²SCAN-D4": 69.5, "ωB97M(2)": 72.4, "CCSD(T)": 69.8}, {"member": "TaCl5(thf) (L = thf, tetrahydrofuran)", "ωB97M-V": 106.4, "PBE0-D3(BJ)": 95.6, "r²SCAN-D4": 96.7, "ωB97M(2)": 110.3, "CCSD(T)": 109.1}, {"member": "TaCl5(SMe2) (L = SMe2, dimethyl sulfide)", "ωB97M-V": 89.9, "PBE0-D3(BJ)": 91.1, "r²SCAN-D4": 85.2, "ωB97M(2)": 94.6, "CCSD(T)": 91.0}], "agreement": {"margin": 4.0, "all methods": {"on_each_member's_sign": {"agree": 14, "disagree": 0}, "on_each_pair's_order": {"agree": 83, "disagree": 0, "too_close_to_tell": 8}}, "PBE0-D3(BJ) against ωB97M-V": {"on_each_member's_sign": {"agree": 14, "disagree": 0}, "on_each_pair's_order": {"agree": 84, "disagree": 0, "too_close_to_tell": 7}, "mean_difference": -1.55, "mean_absolute_difference_as_percent_of_the_mean_size": 6.3, "mean_absolute_difference_in_changes_between_members_as_percent_of_their_mean_size": 17.8}, "r²SCAN-D4 against ωB97M-V": {"on_each_member's_sign": {"agree": 14, "disagree": 0}, "on_each_pair's_order": {"agree": 84, "disagree": 0, "too_close_to_tell": 7}, "mean_difference": -5.11, "mean_absolute_difference_as_percent_of_the_mean_size": 7.3, "mean_absolute_difference_in_changes_between_members_as_percent_of_their_mean_size": 13.6}, "ωB97M(2) against ωB97M-V": {"on_each_member's_sign": {"agree": 14, "disagree": 0}, "on_each_pair's_order": {"agree": 87, "disagree": 0, "too_close_to_tell": 4}, "mean_difference": 4.26, "mean_absolute_difference_as_percent_of_the_mean_size": 4.8, "mean_absolute_difference_in_changes_between_members_as_percent_of_their_mean_size": 5.7}, "CCSD(T) against ωB97M-V": {"on_each_member's_sign": {"agree": 14, "disagree": 0}, "on_each_pair's_order": {"agree": 87, "disagree": 0, "too_close_to_tell": 4}, "mean_difference": 1.24, "mean_absolute_difference_as_percent_of_the_mean_size": 2.5, "mean_absolute_difference_in_changes_between_members_as_percent_of_their_mean_size": 6.7}}}, {"quantity": "the length of the bond that breaks, in Å", "methods_and_checks": ["Relaxed in PBE0-D3(BJ), in the DFT code. On 33 measured gas-phase bond lengths, PBE0-D3(BJ) is off by a mean of 0.009 Å (0.5%), and passes the marks that were set beforehand."], "members": [{"member": "TaCl5(CO) (L = CO, carbonyl)", "PBE0-D3(BJ)": 2.359}, {"member": "TaCl5(PH3) (L = PH3, phosphine)", "PBE0-D3(BJ)": 2.703}, {"member": "TaCl5(PMe3) (L = PMe3, trimethylphosphine)", "PBE0-D3(BJ)": 2.692}, {"member": "TaCl5(AsH3) (L = AsH3, arsine)", "PBE0-D3(BJ)": 2.816}, {"member": "TaCl5(NH3) (L = NH3, ammine)", "PBE0-D3(BJ)": 2.319}, {"member": "TaCl5(NH2Me) (L = NH2Me, methylamine)", "PBE0-D3(BJ)": 2.328}, {"member": "TaCl5(NHMe2) (L = NHMe2, dimethylamine)", "PBE0-D3(BJ)": 2.373}, {"member": "TaCl5(NMe3) (L = NMe3, trimethylamine)", "PBE0-D3(BJ)": 2.491}, {"member": "TaCl5(py) (L = py, pyridine)", "PBE0-D3(BJ)": 2.347}, {"member": "TaCl5(NCMe) (L = NCMe, acetonitrile)", "PBE0-D3(BJ)": 2.27}, {"member": "TaCl5(OH2) (L = OH2, aqua)", "PBE0-D3(BJ)": 2.296}, {"member": "TaCl5(thf) (L = thf, tetrahydrofuran)", "PBE0-D3(BJ)": 2.218}, {"member": "TaCl5(SMe2) (L = SMe2, dimethyl sulfide)", "PBE0-D3(BJ)": 2.734}]}]}